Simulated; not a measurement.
{"formula": "MgFeGe2O6", "space_group": "P2_1/c", "property": "magnetic ground state among collinear orders", "method": {"name": "r²SCAN+U (U = 2.5 eV on Fe)", "program": "dft", "known_error": "On oxides and halides with a U in our tests, it told rightly whether a magnet has a net moment or is an antiferromagnet in 158 of 184, missed measured ordered moments by 0.3 μB on average, and gave an order to 10 of 11 that really have none. Its competing phases and elements may have used any of our builds. Put on one zero, their energies agreed within 0.13 meV per atom in nine of ten, but about one magnetic run in fifty ended in another state."}, "notes": ["The moments are spins alone, and a site's is that within a sphere whose radius is about 0.4 of its atom's shortest bond.", "A label such as O2 counts that element's sites, in the structure's order.", "In our tests on oxides, the gap in r²SCAN with a U missed measured ones by 0.5 eV on average, and was about as often too wide as too narrow."], "caution": "Some of these results are doubtful; see the notes after them.", "values": {"magnetic_order": "antiferromagnetic", "kind_of_order_is_decided_in_this_method": true, "net_moment_μB_per_formula_unit": 0.0, "site_moments_μB": {"Fe": [3.43, -3.43], "O2": [0.05, -0.05], "O4": [0.04, -0.04], "O5": [0.03, -0.03]}, "list_of_orders": [{"order": "the ground state's order (spins opposed in none of the Fe–Fe pairs at 3.18 Å, all at 5.63 Å and all at 5.75 Å)", "energy_meV_per_magnetic_atom": -1.7}, {"order": "spins opposed in none of the Fe–Fe pairs at 3.18 Å, all at 5.63 Å and none at 5.75 Å", "energy_meV_per_magnetic_atom": -1.2}, {"order": "spins opposed in none of the Fe–Fe pairs at 3.18 Å, none at 5.63 Å and all at 5.75 Å", "energy_meV_per_magnetic_atom": -0.6}, {"order": "parallel spins", "energy_meV_per_magnetic_atom": 0}, {"order": "spins opposed in all of the Fe–Fe pairs at 3.18 Å, none at 5.63 Å and all at 5.75 Å", "energy_meV_per_magnetic_atom": 6.6}]}, "structure": {"cell": {"a": 9.825, "b": 9.044, "c": 5.387, "beta": 104.83}, "sites": [["Mg", "4e", 0.2417, 0.0117, 0.4477], ["Fe", "4e", 0.2469, 0.6565, 0.4548], ["Ge", "4e", 0.0567, 0.1624, 0.8282], ["Ge", "4e", 0.456, 0.1565, 0.2569], ["O", "4e", 0.1104, 0.1769, 0.175], ["O", "4e", 0.1271, 0.6624, 0.7505], ["O", "4e", 0.1401, 0.0179, 0.7249], ["O", "4e", 0.362, 0.6535, 0.1698], ["O", "4e", 0.3681, 0.509, 0.6979], ["O", "4e", 0.3862, 0.2071, 0.5224]], "relaxed_in": "r²SCAN+U (U = 2.5 eV on Fe)", "starting_structure": "a calculated one from the Materials Project"}, "ground_state": {"method": "r²SCAN+U", "program": "dft", "energy_above_hull_meV_per_atom": 18}, "notes_on_the_results": {"notes": ["By their coarse meshes of k-points, the list's energies can be several meV off.", "Another structure of this formula, one from the Materials Project in space group C2/c, lies 9 meV per atom below the crystal.", "Spins are parallel out to 5.39 Å, and opposed in all of the Fe–Fe pairs at 5.63 Å and in all at 5.75 Å. The spins form alternating (100) layers, 4.8 Å apart.", "This is the lowest state found from 14 collinear starts. The list's distances and energies, per Fe, are from rougher runs with fewer k-points, on the structure relaxed from parallel spins. With the full k-points, and relaxed only where that promised a gain, this state lies 1.7 meV per Fe below parallel spins. Relaxing this order promised next to no gain, so its structure is the one to which the parallel start relaxed. The list leaves out further states, from +2.6 up.", "The electrons with a U may settle in several states, and this is the lowest that a search found in this cell."]}}